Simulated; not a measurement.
{"step": "Mo(CH2CHCHCH2)3* → Mo(CH2CHCHCH2)2* + CH2CHCHCH2*", "covered_by": "O*, 20 in the cell, or 11.4 a nm²", "face": "Mo(110)", "about": "Part of a network of reactions for the thermal atomic layer deposition of Mo on itself. The slab was cut from the crystal at rev-vdW-DF2's lattice (a = 3.149 Å), and is 6.7 Å thick, with its lowest 50% of atoms held. In rev-vdW-DF2's tests of this slab with Cl, CO and an adatom, a finer k-mesh than the energies' moved an energy of adsorption by up to 0.03 eV (1.5%), a wider cell (where the site was the same) by 0.02 eV (0.8%), and more held layers by 0.02 eV (0.9%), where the percentages are of those energies' mean size. ", "method": "Plane-wave PAW DFT in our DFT code. rev-vdW-DF2 made the structures and vibrations, from starts that learned potentials proposed, and r²SCAN+rVV10, optB88-vdW and RPBE are single points on those structures. optB88-vdW is close kin to rev-vdW-DF2, so their agreement shows little. RPBE has no dispersion, so it binds large fragments too weakly, to the slab and to each other. A star marks what is adsorbed. Energies are electronic, with no zero-point energy unless they say so. PET-MAD ran with D3 dispersion. The slab is Mo100, with its lowest 50 atoms held, in a cell of 1.75 nm² by 27.5 Å, with a dipole correction. Its k-mesh is 2×2 shifted for structures and 3×3 for energies, which are extrapolated from a Gaussian smearing of 0.2 eV. Each energy had a search for lower electronic states. rev-vdW-DF2's also tested for a magnet, and the other methods have spin only where it found one. In a bond or a structure the slab's atoms are marked (s) and the layer's (l), and z is from the slab's highest atom under the layer alone. Atoms count as bonded within 1.22 times the sum of their covalent radii plus 0.1 Å, and hollows of different stacking aren't told apart. Wavenumbers are with the slab held still, so by the reduced mass the stretch of a bond to one of its atoms is too low, by up to about half where that atom is much the lighter. The layer is held still too, so the stretch of a heavy atom's bond to one of its light atoms can be several times too low. The layer's copies are spectators, and whatever the equation names is added to them. Every structure has that same count, which stay whole on the slab but are arranged anew, and its energy is taken against the layer alone, as its own search arranged it, which needn't be the lowest way. What is added can squeeze the spectators into the rest of a small cell, which can cost more than on a wide face at this coverage. Only a metal atom that is added, bare or in a complex, may bond to spectators, and not if one of its ligands is their like. Any other bond to one counts as another species, and so as another step. Whether such a layer would form, or last at a process's temperature, isn't tested here. Each reactant and product is at its lowest found, in a cell of its own with the whole layer. But Mo(CH2CHCHCH2)3* was sought by landing the free molecule, so a lower form may lie behind a barrier. A path may pass through such a form, and the values still count from the given one.", "the_layer_alone_in_rev-vdW-DF2": {"copies_by_their_bonds": {"O to 3 Mo": 16, "O to 4 Mo": 4}}, "search": "The learned potential PET-MAD began 32 scans, tried tops in 96 further arrangements of the spectators, and refined the lowest. Another search began from a low pose of Mo(CH2CHCHCH2)3* that DFT had relaxed. DFT tried only the lowest few paths, and a lower one may exist. Moves between sites, of the spectators too, are taken to be faster than the step.", "known_errors": ["Against 15 barriers of small molecules on Ru, Rh, Ir and NiAl, derived from measurements (three are those of functionals that match molecular beams, one of them RPBE), the mean absolute error was 0.41 eV (46% of the mean size) in rev-vdW-DF2, 0.50 (55%) in r²SCAN+rVV10, 0.35 (39%) in optB88-vdW and 0.16 (18%) in RPBE. On average rev-vdW-DF2 put the 7 from the gas 0.56 eV (77%) too low, the 5 splittings on the surface 0.29 eV (31%) too low and the 3 recombinations 0.28 eV (22%) too high. In rev-vdW-DF2, 29 differences between them of over 0.2 eV (0.87 on average) were 58% off, and 86% had the right sign. So rev-vdW-DF2 missed our pass mark (0.2 eV and 25%, with differences under 50% off and 85% right in sign). RPBE met it. Trends between faces are barely tested. No measured case had a halogen, a precursor or a large ligand, or was on Mo or a silicide.", "In all 26 whole reactions that were checked against tabulated enthalpies (of metal halides, carbonyls and RuO₄), all four methods put the way from the gaseous precursor to the film too far uphill, by a mean 1.6 to 1.9 eV a molecule (47% to 57% of the mean size). Their spread doesn't show this error, and how it's shared among the steps is unknown.", "That check is of clean faces. Among spectators only two values were checked, water's binding among O on Ru and CO's barrier to burning among O on Rh (with 0.44 of a layer, against the measured 0.5), and the mean absolute error was 0.18 eV (20% of the mean size) in rev-vdW-DF2, 0.33 (37%) in r²SCAN+rVV10, 0.18 (21%) in optB88-vdW and 0.27 (30%) in RPBE. These are too few for a pass.", "A lower arrangement may exist. A fragment that is no step's reactant has seldom had such a start.", "Of 161 random states and tops on covered faces, a search twice as long from another seed found one lower by over 0.1 eV for 29 (18%), by 1.12 eV at most, and only a higher one for 25. It found one for 1 of the 2 that had none.", "In 14 random cases with no spin in the narrower cells, VASP's r²SCAN+rVV10 gave the saddles' heights over their two ends within 0.008 eV of this program's on average (1.0% of their mean size), and 0.04 eV at worst."], "outcome": "The top is a saddle that was converged on DFT's forces, with a negative curvature along its mode. DFT relaxations from its two sides gave the structures before and after it. Those could stop at 0.05 eV/Å, so either may be a shelf and no true minimum.", "top_above_the_reactants_eV": {"covered": {"rev-vdW-DF2": 0.57, "r²SCAN+rVV10": 0.48, "optB88-vdW": 0.54, "RPBE": 0.47, "range": "0.10 eV, 19% of their mean size (0.09 eV without RPBE)"}, "clean": {"rev-vdW-DF2": 0.88, "r²SCAN+rVV10": 0.94, "optB88-vdW": 0.84, "RPBE": 0.78}}, "top_above_the_free_molecule_eV": {"covered": {"rev-vdW-DF2": -1.45, "r²SCAN+rVV10": -1.99, "optB88-vdW": -1.53, "RPBE": 0.32, "range": "2.31 eV, 175% of their mean size (0.54 eV without RPBE)", "signs": "differ, but only by RPBE's"}, "clean": {"rev-vdW-DF2": -6.06, "r²SCAN+rVV10": -6.78, "optB88-vdW": -5.54, "RPBE": -2.87}}, "rise_of_the_top_from_the_clean_face_eV": {"rev-vdW-DF2": 4.61, "r²SCAN+rVV10": 4.79, "optB88-vdW": 4.01, "RPBE": 3.19, "range": "1.60 eV, 39% of their mean size (0.78 eV without RPBE)", "signs": "agree"}, "rates": {"about": "By transition-state theory, at kT/h over the highest in free energy of the top and the two sides, with no tunnelling, diffusion or count of equivalent paths. Where two fragments meet, a constant is per site, and is to be multiplied by both coverages. The adsorbate's atoms vibrate harmonically on a rigid slab, with imaginary modes and those under 50 cm⁻¹ raised to that, which understates the entropy of what is loosely bound. They leave out the layer's own vibrations and the entropy of its arrangements. The products apart have no energy here, so no rise to them is counted.", "°C": [200, 300, 400], "forward": {"rev-vdW-DF2_zero_point_change_to_the_top_eV": -0.08, "rev-vdW-DF2_prefactor_over_the_top_at_300_°C_per_s": "1.4e+13", "log10_rate_constant_per_s": {"rev-vdW-DF2": [7.9, 8.8, 9.5], "r²SCAN+rVV10": [8.9, 9.7, 10.2], "optB88-vdW": [8.2, 9.1, 9.8], "RPBE": [8.9, 9.7, 10.3], "range": [1.0, 0.9, 0.8], "range_without_RPBE": [1.0, 0.9, 0.7]}}, "from_the_gas": {"about": "Of an ideal gas that is trapped at every collision, and then either leaves or takes this step, on 15 sites a nm². It assumes a free way to where the path begins, which may be a ready hole in the layer, so the real chance may be orders of magnitude lower.", "collisions_per_site_and_s_at_10_Pa": [5000.0, 4600.0, 4200.0], "log10_chance_per_collision_if_the_way_in_is_free": {"rev-vdW-DF2": [0.0, 0.0, 0.0], "r²SCAN+rVV10": [0.0, 0.0, 0.0], "optB88-vdW": [0.0, 0.0, 0.0], "RPBE": [-7.5, -6.9, -6.5], "range": [7.5, 6.9, 6.5], "range_without_RPBE": [0.0, 0.0, 0.0]}}}, "in_rev-vdW-DF2": {"apart": {"Mo(CH2CHCHCH2)3*": "C to 2 Mo (×3); C to 1 Mo"}, "along_the_path": {"before": {"eV_against_the_top_on_the_structures_mesh": -0.57, "parting_Mo1–C22_Å": 2.36, "bonded": "C to 2 Mo (×3); C to 1 Mo"}, "top": {"eV_against_the_top_on_the_structures_mesh": 0.0, "parting_Mo1–C22_Å": 2.41, "bonded": "C to 2 Mo (×3); C to 1 Mo"}, "after": {"eV_against_the_top_on_the_structures_mesh": -1.0, "parting_Mo1–C22_Å": 4.09, "bonded": "C to 2 Mo (×3); C to 1 Mo; Mo to a spectator's O"}}, "at_the_top": {"bonds_to_the_slab_Å": {"C22–Mo(s)": [2.45, 2.54], "C25–Mo(s)": [2.19], "C27–Mo(s)": [2.46, 2.5], "C29–Mo(s)": [2.3, 2.5]}, "own_bonds_Å": {"Mo1–C2": 2.23, "Mo1–C5": 2.33, "C2–C5": 1.42, "Mo1–C7": 2.31, "C5–C7": 1.41, "Mo1–C9": 2.22, "C7–C9": 1.43, "Mo1–C12": 2.23, "Mo1–C15": 2.33, "C12–C15": 1.42, "Mo1–C17": 2.31, "C15–C17": 1.41, "Mo1–C19": 2.22, "C17–C19": 1.43, "Mo1–C22": 2.41, "C22–C25": 1.47, "C25–C27": 1.47, "C27–C29": 1.46}, "bader_charge_e": -0.14, "bader_charges_e": {"Mo1": 1.35, "C2": -0.21, "C5": -0.1, "C7": -0.12, "C9": -0.2, "C12": -0.21, "C15": -0.11, "C17": -0.11, "C19": -0.2, "C22": -0.45, "C25": -0.23, "C27": -0.2, "C29": -0.33}, "work_function_eV": {"the_layer_alone": 6.07, "with_it": 4.67}, "moment_of_the_cell_μB": 0.97, "wavenumbers_cm-1": "90i 35 49 56 76 97 102 116 151 168 185 195 219 231 280 307 320 328 338 360 403 412 427 448 470 473 479 510 606 623 666 671 682 697 700 728 761 787 843 850 871 877 881 910 914 922 932 942 957 970 974 1004 1044 1051 1053 1058 1082 1112 1143 1159 1166 1214 1216 1223 1283 1331 1363 1370 1385 1430 1439 1452 1459 1467 1473 2818 2878 2943 2984 2987 2989 2993 3022 3033 3046 3053 3058 3059 3086 3091 3095 3107 3111", "to_the_nearest_spectators_Å": ["H16–O(l) 2.22", "H31–O(l) 2.24", "H24–O(l) 2.29"], "structure_Å": "Mo1 0.00 0.00 4.21; C2 -0.70 -2.00 4.91; H3 -1.67 -2.41 4.63; H4 -0.56 -1.86 5.99; C5 0.42 -2.29 4.09; H6 0.28 -2.86 3.16; C7 1.64 -1.62 4.28; H8 2.40 -1.75 3.50; C9 1.81 -0.66 5.32; H10 1.43 -0.86 6.32; H11 2.73 -0.07 5.32; C12 -2.06 0.49 4.92; H13 -2.93 -0.10 4.63; H14 -1.88 0.53 6.00; C15 -1.70 1.60 4.10; H16 -2.25 1.81 3.18; C17 -0.47 2.26 4.31; H18 -0.15 2.98 3.54; C19 0.42 1.86 5.35; H20 1.41 2.32 5.37; H21 0.03 1.64 6.35; C22 0.83 0.51 2.01; H23 1.03 -0.57 2.09; H24 -0.20 0.91 2.06; C25 1.93 1.48 1.99; H26 1.73 2.50 2.37; C27 3.32 1.00 2.02; H28 3.54 0.05 2.52; C29 4.39 2.00 1.94; H30 5.31 1.80 2.49; H31 4.04 3.03 2.16; Mo(s) -0.62 0.72 -0.07; Mo(s) 2.07 0.79 -0.09; Mo(s) 4.72 0.88 -0.04; Mo(s) 4.02 3.41 -0.09; O(l) -2.86 2.39 1.13; O(l) 4.37 5.00 1.15; O(l) -2.01 -0.18 1.15"}}, "notes": ["Mo(CH2CHCHCH2)3* is bound differently on the clean face (Mo to 4 Mo; C to 3 Mo (×5); H to 1 Mo (×6); C to 1 Mo (×5); C to 2 Mo), so the two faces' values are of unlike states.", "The two faces' tops are bound in unlike ways, so their difference includes a change of path."], "doubts": ["The barrier to getting through the layer from the gas has no estimate here, and may be what limits this step.", "Some of these results are doubtful; see the notes after them."], "notes_on_the_results": {"doubts": ["In rev-vdW-DF2 1 of 7 starts of Mo(CH2CHCHCH2)3* on the clean face didn't stay as they were. The lowest of those became Mo(CH2CHCHCH2)2(CH2CHCHCH)* + H*, 3.44 eV above the given state, which may be short-lived."]}, "run_times": ["a search for a fragment's layers with the learned potential PET-MAD (137 atoms): 3,365 s on 16 vCPUs (AMD EPYC).", "anneals by molecular dynamics, and relaxations with a learned potential, and not DFT (120 atoms): 127 s on one shared H100.", "relaxations with a learned potential, and not DFT (120 atoms): 2 s on one shared H100.", "rev-vdW-DF2 relaxation of a slab in our DFT code, 4 runs (120 atoms): 97 to 181 s each on 16 vCPUs (AMD EPYC).", "rev-vdW-DF2 single point on a slab in our DFT code, with a search for lower electronic states, 2 runs (120 atoms): 64 to 420 s each on 16 vCPUs (AMD EPYC).", "a search for a fragment's poses with the learned potential PET-MAD (131 atoms): 1,728 s on 16 vCPUs (Intel Xeon).", "a search for a step's saddles with the learned potential PET-MAD, 3 runs (131 to 151 atoms): 3,541 to 6,234 s each on 16 vCPUs (AMD EPYC).", "a search for a fragment's poses among spectators with the learned potential PET-MAD (151 atoms): 982 s on 16 vCPUs (Intel Xeon).", "rev-vdW-DF2 search for a saddle and its ends in our DFT code, with the learned potential PET-MAD choosing the steps, 3 runs (151 atoms): 13,027 to 22,981 s each on 16 vCPUs (AMD EPYC, Intel Xeon).", "a run of our DFT code that needed more memory (120 atoms): 266 s on 16 vCPUs (AMD EPYC).", "rev-vdW-DF2 single point on a slab in our DFT code, with a search for lower electronic states, 2 runs (120 to 151 atoms): 310 to 771 s each on 32 vCPUs (AMD EPYC, AMD EPYC 9755).", "r²SCAN+rVV10 single point on a slab in our DFT code, with a search for lower electronic states (120 atoms): 423 s on 16 vCPUs (AMD EPYC).", "optB88-vdW single point on a slab in our DFT code, with a search for lower electronic states (120 atoms): 142 s on 16 vCPUs (AMD EPYC).", "RPBE single point on a slab in our DFT code, with a search for lower electronic states (120 atoms): 119 s on 16 vCPUs (AMD EPYC).", "rev-vdW-DF2 relaxation of a held top in our DFT code, with the learned potential PET-MAD choosing the steps, 2 runs (151 atoms): 690 to 877 s each on 16 vCPUs (AMD EPYC, Intel Xeon).", "r²SCAN+rVV10 single point on a slab in our DFT code, with a search for lower electronic states (151 atoms): 732 s on 32 vCPUs (AMD EPYC 9755).", "optB88-vdW single point on a slab in our DFT code, with a search for lower electronic states (151 atoms): 676 s on 32 vCPUs (AMD EPYC 9755).", "RPBE single point on a slab in our DFT code, with a search for lower electronic states (151 atoms): 498 s on 32 vCPUs (AMD EPYC 9755).", "rev-vdW-DF2 force constants of an adsorbate by finite differences in our DFT code, 6 runs (151 atoms): 2,830 to 4,842 s each on 16 vCPUs (AMD EPYC, Intel Xeon 6975P-C)."]}